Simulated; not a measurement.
{"formula": "CsLaMnTe3", "space_group": "Cmcm", "property": "relaxed structure and formation energy", "method": {"name": "r²SCAN+rVV10", "program": "dft"}, "notes": ["A learned potential took the relaxation's first steps, and DFT finished it. No distortion of lower symmetry was looked for, except any that an order of spins or orbitals brings, so the crystal may be unstable against one.", "The values with spin–orbit coupling rest on a further run, with no atom moved and the spins started along c. All the others leave it out.", "The hull is built from a list of measured and predicted phases of these elements, in the same method. Most of those were relaxed by a learned potential and then loosely by DFT, which in a few left the potential's cell as it was.", "In our tests the cohesive energies of 22 transition metals missed by 0.4 eV per atom on average, and a compound carries its elements' errors in proportion.", "A label such as Te1 counts that element's sites, in the structure's order.", "Our list of phases has no other structure of this formula, so none was compared.", "Its gap is called direct or indirect in the zone of the magnetic cell, which is twice as large as the crystal's primitive cell and folds its bands.", "Without a U, the gap in r²SCAN+rVV10 of a compound with moments on an open d shell can be several times too narrow.", "With spin–orbit coupling a gap in r²SCAN+rVV10 is usually too narrow, so it needn't be nearer the real one than the gap without.", "r²SCAN+rVV10 can choose the wrong magnetic order, or give one to a crystal that really has none."], "caution": "Some of these results are doubtful; see the notes after them.", "values": {"formation_energy_eV_per_atom": -1.38, "energy_above_hull_meV_per_atom": 11, "cohesive_energy_eV_per_atom": 4.04, "band_gap_eV": 1.83, "gap_is_direct": false, "least_direct_gap_eV": 1.86, "density_g_per_cm3": 5.06, "volume_Å3_per_atom": 38.84, "magnetic_order": "antiferromagnetic", "kind_of_order_is_decided_in_this_method": true, "net_moment_μB_per_formula_unit": 0.0, "formation_energy_with_spin_orbit_eV_per_atom": -1.374, "band_gap_with_spin_orbit_eV": 1.67, "dimensions_of_bonding": 3, "is_polar": false, "nearest_neighbours_Å": {"Mn–Te": 2.71, "La–Te": 3.2, "Cs–Te": 3.82}, "neighbours": {"Cs": "8 Te (2 at 3.82, 4 at 3.89 and 2 at 4.27 Å) and 2 Mn at 4.28 Å", "La": "6 Te (2 at 3.20 and 4 at 3.22 Å) [LaTe₆ octahedron]", "Mn": "4 Te (2 at 2.71 and 2 at 2.81 Å) [MnTe₄ tetrahedron, angles 108 to 115°]", "Te1": "2 Mn at 2.81 Å (110° apart), 2 La at 3.20 Å and 2 Cs at 3.82 Å", "Te2": "1 Mn at 2.71 Å, 2 La at 3.22 Å and 3 Cs (2 at 3.89 and 1 at 4.27 Å)"}, "shortest_distances_of_other_pairs_Å": {"La–Mn": 3.89}, "lowest_mixture_of_other_formulas": [{"formula": "Cs2Mn3Te4", "space_group": "Ibam", "share_of_atoms": 0.5, "formation_energy_eV_per_atom": -0.953, "structure_is_from": "the Materials Project"}, {"formula": "La2Te3", "space_group": "Pnma", "share_of_atoms": 0.278, "formation_energy_eV_per_atom": -1.885, "structure_is_by_analogy": true}, {"formula": "CsLaTe2", "space_group": "R-3m", "share_of_atoms": 0.222, "formation_energy_eV_per_atom": -1.759, "structure_is_by_analogy": true}], "energy_above_that_mixture_meV_per_atom": 11}, "structure": {"cell": {"a": 4.607, "b": 16.521, "c": 12.246}, "sites": [["Cs", "4c", 0, 0.2582, 0.25], ["La", "4a", 0, 0, 0], ["Mn", "4c", 0, 0.5402, 0.25], ["Te", "4c", 0, 0.943, 0.25], ["Te", "8f", 0, 0.3718, 0.5636]], "relaxed_in": "r²SCAN+rVV10", "before_relaxation": {"source": "a calculated one from the Open Quantum Materials Database", "space_group": "Cmcm", "cell": {"a": 4.631, "b": 16.995, "c": 12.246}, "sites": [["Cs", "4c", 0, 0.2557, 0.25], ["La", "4a", 0, 0, 0], ["Mn", "4c", 0, 0.5354, 0.25], ["Te", "4c", 0, 0.9413, 0.25], ["Te", "8f", 0, 0.3764, 0.567]]}}, "notes_on_the_results": {"notes": ["Through its 6 Te, La shares edges with 2 La and 4 Mn, and corners with 2 La (La–Te–La 146°). Through its 4 Te, Mn shares edges with 4 La, and corners with 2 Mn (Mn–Te–Mn 110°). That count leaves out Cs.", "The formation energy is relative to bcc Cs, double hcp La, antiferromagnetic δ-Mn (lower in r²SCAN+rVV10 than its usual form) and trigonal Te.", "Its band edges weren't searched for again with spin–orbit coupling, so its gap with that may be too wide."], "on_the_method": {"known_error": "On compounds with a large volume per atom in our tests, it missed measured formation enthalpies by 0.06 eV per atom and volumes by 1.7% on average. Its competing phases and elements may have used any of our builds. Put on one zero, their energies agreed within 0.13 meV per atom in nine of ten, but about one magnetic run in fifty ended in another state."}}, "run_times": {"relaxation_and_ground_state": ["The learned potential PET-OMat, first guess at the structure, which DFT may not use (12 atoms): 8 s on 4 vCPUs (AMD EPYC).", "r²SCAN+rVV10 single point, 6 runs (12 atoms, spin-polarised): from 19 s (20 k-points, light settings) to 50 s (24 k-points) on 4 vCPUs (Intel Xeon), summing to 3.0 min.", "r²SCAN+rVV10 single point, 7 runs (24 atoms, spin-polarised, light settings): from 8 s to 17 s (both of those: 10 k-points) on 16 vCPUs (Intel Xeon), summing to 89 s.", "r²SCAN+rVV10 relaxation, 4 runs (spin-polarised): from 12 s (12 atoms, 96 k-points, 2 steps) to 46 s (24 atoms, 48 k-points, 2 steps) on 16 vCPUs, summing to 2.0 min.", "r²SCAN+rVV10 single point with band energies, 4 runs (24 atoms, spin-polarised): from 48 s (8 k-points, bands at 13 k-points) to 2.5 min (48 k-points, bands at 57 k-points) on 16 vCPUs (Intel Xeon), summing to 7.0 min.", "r²SCAN+rVV10+SOC single point with band energies (24 atoms, 8 k-points, bands at 13 k-points): 77 s on 16 vCPUs (Intel Xeon).", "Together these used 3.3 vCPU-hours."]}}